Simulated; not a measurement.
{"formula": "La5Mg3", "space_group": "Cmmm", "property": "magnetic ground state among collinear orders", "method": {"name": "r²SCAN", "program": "dft", "known_error": "On metals with no moment on V to Ni or in an f shell in our tests, it told rightly whether a magnet has a net moment or is an antiferromagnet in 4 of 7, gave moments to 7 of 18 that have no magnetic order, and made weak magnets' moments several times too large. Its competing phases and elements may have used any of our builds. Put on one zero, their energies agreed within 0.13 meV per atom in nine of ten, but about one magnetic run in fifty ended in another state."}, "notes": ["The moments are spins alone, and a site's is that within a sphere whose radius is about 0.4 of its atom's shortest bond.", "A label such as La1 counts that element's sites, in the structure's order.", "The polarisation is averaged over about 0.1 eV."], "caution": "Some of these results are doubtful; see the notes after them.", "values": {"magnetic_order": "ferromagnetic", "kind_of_order_is_decided_in_this_method": false, "net_moment_μB_per_formula_unit": 1.51, "magnetisation_T": 0.066, "site_moments_μB": {"La1": 0.26, "La2": 0.16, "La3": 0.11}, "spin_polarisation_at_fermi_level_percent": 7, "list_of_orders": [{"order": "parallel spins", "energy_meV_per_magnetic_atom": 0}, {"order": "spins opposed in all of the La1–La1 pairs at 5.64 Å and all at 7.00 Å (0.3 μB on only 1/3 of the La)", "energy_meV_per_magnetic_atom": 1.0}, {"order": "spins opposed in none of the La1–La1 pairs at 5.64 Å and all at 7.00 Å (0.2 μB on only 1/3 of the La)", "energy_meV_per_magnetic_atom": 2.0}, {"order": "no moments", "energy_meV_per_magnetic_atom": 4.9}]}, "structure": {"cell": {"a": 8.46, "b": 11.155, "c": 5.638}, "sites": [["La", "2a", 0, 0, 0], ["La", "4e", 0.25, 0.25, 0], ["La", "4h", 0.2787, 0, 0.5], ["Mg", "2b", 0.5, 0, 0], ["Mg", "4j", 0, 0.2339, 0.5]], "relaxed_in": "r²SCAN", "starting_structure": "a calculated one from the Alexandria database"}, "ground_state": {"method": "r²SCAN", "program": "dft", "energy_above_hull_meV_per_atom": 63}, "notes_on_the_results": {"notes": ["By their coarse meshes of k-points, the list's energies can be several meV off.", "Another structure of this formula, one from Alexandria in space group P4/mmm, lies 54 meV per atom below the crystal.", "The magnetic order is undecided, since the lowest states are too close to rank with confidence. One of them has opposed spins and no net moment, and the values are for another. DFT often gives a metal weak moments that the real one lacks, so this one's may not be real.", "This is the lowest state found from ten collinear starts. The list's distances and energies, per magnetic atom, are from rougher runs with fewer k-points, on the structure relaxed from parallel spins. With the full k-points, and relaxed only where that promised a gain, the best other state lies 0.9 meV per magnetic atom higher. The list leaves out further states, from +5.1 up. The atoms that count as magnetic here are 3/5 of the La."]}}